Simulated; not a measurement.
{"formula": "Ti3MnRu2", "space_group": "P4/mmm", "property": "optical response and colour of a metal", "method": {"name": "r²SCAN", "program": "dft", "known_error": "In our tests on 21 metals, its reflectance near 633 nm missed the measured one by 4 percentage points in the median, but by 19 to 28 in copper, TiN and AuAl₂, and in an earlier test by 38 in VN."}, "notes": ["The spectrum is that of independent particles, without local fields or spin–orbit coupling. The free electrons' damping isn't calculated, but taken as 0.1 eV. The transitions between bands are smeared by 0.1 eV, and their lifetimes, which would smooth peaks and dips, are left out.", "A reflectance is a flat surface's at normal incidence, and the colour is that of its mirror reflection in daylight. They and ε are means over polarisations. The film is free-standing and has that mean ε, and the sunlight is AM1.5G. The sphere is far smaller than the wavelength, and a value for a range is a mean over photon energy. The dip is the lowest clear local minimum from 390 to 750 nm, and its place is only rough.", "These are the figures of the magnetic order that is given, and can change much with that order. The plasma energy and colour can be far off if the moments are false.", "The lowest plasmon is taken as the first energy at which ε₁ rises through zero with an ε₂ under 2, or under 5 if that zero is sharp. The strongest peak of energy loss can lie far higher. Over 8 eV ε₁ often grazes zero, so the plasmon can be many eV wide, and another zero could have counted. Its energy hasn't been tested against measurement.", "The remaining notes are on the crystal's structure and ground state.", "r²SCAN can give a metal moments that are too large, or that the real one lacks, and can choose the wrong order."], "structure": {"cell": {"a": 3.06, "c": 9.234}, "sites": [["Ti", "1a", 0, 0, 0], ["Ti", "2g", 0, 0, 0.331], ["Mn", "1d", 0.5, 0.5, 0.5], ["Ru", "2h", 0.5, 0.5, 0.1661]], "relaxed_in": "r²SCAN", "starting_structure": "a calculated one from the Open Quantum Materials Database"}, "values": {"unscreened_plasma_energy_of_free_electrons_eV": 3.39, "least_unscreened_plasma_energy_over_polarisations_eV": 1.79, "polarisation_of_plasmon_and_onset": "across c", "lowest_plasmon_eV": 10.61, "interband_onset_eV": null, "reflectance_percent": {"450 nm": 53, "550 nm": 54, "633 nm": 58, "650 nm": 57}, "permittivity_at_633_nm": {"ε1": 7.7, "ε2": 31}, "dip_in_reflectance": {"wavelength_nm": 450, "reflectance_percent": 53}, "interband_ε2": {"0.5 eV": 63, "0.75 eV": 42, "1 eV": 38, "1.25 eV": 31, "1.5 eV": 32, "2 eV": 30, "3 eV": 26, "5 eV": 14}, "colour_CIELAB": {"L*": 79, "a*": 1, "b*": 1, "C*": 2}, "sunlight_absorbed_by_an_opaque_piece_percent": 42, "daylight_through_a_10_nm_film_percent": 16, "width_of_hyperbolic_range_eV": 0.0, "absorption_of_a_small_sphere_in_water_um2_per_um3": {"400 to 700 nm": 8.8, "700 to 1350 nm": 3.8}, "mean_interband_ε2_from_800_to_2500_nm": 39}, "ground_state": {"method": "r²SCAN", "program": "dft", "energy_above_hull_meV_per_atom": 2, "magnetic_order": "antiferromagnetic"}, "notes_on_the_results": {"notes": ["The free electrons' plasma energy is 3.39 eV (4.0 across c and 1.8 along c). The plasmon is given for light polarised across c, where the crystal conducts best. That polarisation's ε₁ first rises through zero at 1.05 eV, but with an ε₂ of 32 that is too damped to count as a plasmon. The lowest zero that is sharp, or has little loss, is the plasmon at 10.61 eV.", "For light polarised across c, the ε₂ of the transitions between bands is already over 1 at 0.3 eV, the lowest energy that is looked at, so no onset is given. A clear window, in which it stays under 1 just above the plasmon, is looked for only where the plasmon lies under 5 eV.", "The absorption of a small sphere of it in water has no strong, clear peak between 0.5 and 5 eV, but rises to 32 μm² per μm³ by 5 eV. The sphere's plasmon needs ε₁ near −3.5 and a small ε₂.", "From 0.3 eV, the lowest energy that is looked at, to 1.04 eV, ε₁ is negative for one polarisation and positive for another, and that is the widest of several such stretches. But to count as hyperbolic it has to be larger in size than ε₂ in both, and no such range is 0.05 eV wide. Within that stretch it comes nearest at 0.52 eV, where ε is −36 + 74i across c and 31 + 53i along c."]}, "run_times": {"this_property": ["r²SCAN single point with independent-particle optics (12 atoms, 512 k-points, 128-point k-mesh for the optics, 199 bands, k·p interpolation between the k-points, spin-polarised): 95 s on 16 vCPUs (AMD EPYC)."]}}